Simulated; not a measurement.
{"formula": "MnGaAl2", "space_group": "I4/mmm", "property": "magnetic moments under pressure", "method": {"name": "r²SCAN, from cells of slightly less and more volume with the shape and atoms relaxed, at 0 K", "program": "dft", "known_error": "In our tests of r²SCAN on three strongly magnetic metals, the net moment's fall with pressure was within 12% of the measured one in two of them, but three times too small in YFe₂, and in 29 crystals whose d ln m/d ln V was 1 or more, another meta-GGA found no magnetic order in half, and typically differed by a factor of two in the rest."}, "notes": ["The remaining notes are on the crystal's structure and ground state.", "r²SCAN can give a metal moments that are too large, or that the real one lacks, and can choose the wrong order."], "structure": {"cell": {"a": 3.845, "c": 7.919}, "sites": [["Mn", "2a", 0, 0, 0], ["Ga", "2b", 0, 0, 0.5], ["Al", "4d", 0, 0.5, 0.25]], "relaxed_in": "r²SCAN", "starting_structure": "a calculated one from the Alexandria database"}, "values": {"log_moment_slope_with_log_volume": 1.37, "hydrostatic_bulk_modulus_GPa": 85.2}, "ground_state": {"method": "r²SCAN", "program": "dft", "energy_above_hull_meV_per_atom": 23, "magnetic_order": "antiferromagnetic"}, "notes_on_the_results": {"notes": ["With 2% less and more volume (steps of 0.02 in ln V), and the shape and atoms relaxed, in the same magnetic order, the pressure changes by +1.78 and −1.62 GPa, which is a bulk modulus of 85.2 GPa. Each 1% of volume changes a by 0.32% and c by 0.36%.", "The integral of the spin density's size, which is 0.94 μB per atom, changes by −2.80% when squeezed and by +2.68% when stretched, so d ln m/d ln V is 1.37."]}, "run_times": {"this_property": ["r²SCAN relaxation in a fixed cell, 5 runs (8 atoms, 810 k-points, spin-polarised, 1 step): 5 to 12 s each on 16 vCPUs (AMD EPYC), summing to 40 s."]}}